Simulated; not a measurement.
{"material": "A free film of polar orthorhombic (Pca2₁) ZrO2 with (111) faces, 5 layers of cations thick, at its crystal's own lattice, with 1 × (NH2⁻ added on the polarisation's positive face and H⁺ added on its negative one) in the cell", "series": ["A free film of polar orthorhombic (Pca2₁) ZrO2 with (111) faces, 5 layers of cations thick, at its crystal's own lattice. What changes is what cancels the polarisation's bound charge.", "A free film of a compound in the phase polar orthorhombic (Pca2₁) with (111) faces, 5 layers of cations thick, at its crystal's own lattice, with 1 × (NH2⁻ added on the polarisation's positive face and H⁺ added on its negative one) in the cell. What changes is the compound."], "method": "Plane-wave PAW DFT in VASP 6.6.1, with static nuclei and a 600 eV cutoff, on a neutral periodic film of Zr20O40H3N with 14 Å of vacuum and a dipole correction. It was cut from the crystal's r²SCAN+rVV10 structure (indexed on a cell of 5.273, 5.062 and 5.085 Å at 90.0°, 90.0° and 90.0°), with a face of 7.175 × 7.310 Å at 60.8°. Energies are on a 1×2 k-mesh that is shifted off Γ. Levels are on a 2×2 one with Γ, which can miss a band's edge, and so are HSE06's energies, as differences from r²SCAN+rVV10's. One-shot HSE06 is HSE06's energy and levels on r²SCAN+rVV10's orbitals, without self-consistency. There is no vibrational energy, substrate or electrode. The learned potential PET-MAD, with an electrostatic term of ours, relaxed 822 arrangements of a face on 1 cut of the crystal, with the inside held, and then 45 whole films. With its steps, r²SCAN+rVV10 relaxed 3 structures, and this is the lowest that keeps the phase. The others ended +0.04 and +0.24 eV from it. No larger cell was searched, and no other phase unless the film fell into it. Every atom was free, with no symmetry. The other functionals' values are single points on that structure and on its crystal's. By our own marks, a film keeps its phase if at most a twentieth of its middle layers' bonds break, as few are new, and as vectors they lie within 0.35 Å of the crystal's on average. A bond that moves by over 1.2 Å counts as broken.", "known_errors": ["We have no measured energy for this sort of ending.", "The crystals' ionisation energies in HSE06, one-shot or self-consistent, against 9 from photoemission on oxides and GaN: 7% off on average (our mark is 10%), and 3 are too large in size; the changes between them are 71% off (mark 50%), and 24 of 27 go the right way. This missed our marks.", "A search with twice the effort, from another seed, found a lower form, by over 0.02 J/m², in 3 of 34 films with an ending or moved ions that keep their phase. The largest gain was 0.09 J/m², or 8% of their mean surface energy.", "The records give the forms so found, but a film with no such start may have missed as much.", "With hydrogen on the faces, the levels depend on which of several nearly tied arrangements is lowest. In 33 of our first 94 watered films with several forms, those within 0.1 eV of each other differed by over 0.5 eV in the vacuum's step, and by up to 1.9 eV, or 30% of an ionisation energy.", "In PBEsol, Quantum ESPRESSO's energies for each area differ from VASP's by 1.1% on average, in 82 of our bare films.", "On average over the 319 of our bare ZrO2 films that had both, one-shot HSE06 differs from self-consistent HSE06 by 0.2% in the energy for each area, +0.05 eV (+0.6%) in the ionisation energy and +0.12 eV (+2.4%) in the gap."], "thickness_at_the_crystal's_density_nm": 1.48, "r²SCAN+rVV10_phase": "Of the 53 bonds that its middle has as cut, it has broken 0, and it has made 0 new. As vectors they lie 0.03 Å from the crystal's. The coordination there is 6.8. So it keeps its phase.", "energies": {"about": "The film's energy over that of its crystal and the gases, for the area of its two faces, so it's their mean. The cell takes up 1 NH3, as free molecules at 0 K.", "surface_energy_J_per_m2": {"r²SCAN+rVV10": 1.248, "r²SCAN": 1.05, "PBEsol": 1.005, "LDA": 1.17, "one-shot HSE06": 0.993, "spread_as_percent_of_the_main_value": 20}, "the_compound's_usual_phase": "monoclinic (P2₁/c)", "the_film's_energy_over_that_phase's_crystal_and_the_gases_meV_per_cation": {"r²SCAN+rVV10": 391.3, "r²SCAN": 349.9, "PBEsol": 339.4, "LDA": 374.1, "one-shot HSE06": 346.1}, "its_own_crystal's_part_of_that_meV_per_cation": {"r²SCAN+rVV10": 34.8, "r²SCAN": 50.0, "PBEsol": 52.3, "LDA": 40.1, "one-shot HSE06": 62.4}, "energy_of_the_change_from_the_bare_film_eV": {"for": "each pair of charges", "r²SCAN+rVV10": -1.945, "r²SCAN": -1.705, "PBEsol": -1.633, "LDA": -2.081, "one-shot HSE06": -1.44, "methods_agree_on_the_sign": "yes"}}, "r²SCAN+rVV10_stress": {"about": "The film's stress beyond its crystal's, as the mean of its two faces. It's positive where a face would shrink, and x is along the cell's first axis.", "surface_stress_N_per_m": {"xx": 5.07, "yy": 2.45, "xy": 0.07}}, "r²SCAN+rVV10_polarisation": {"the_crystal's_bound_charge_by_formal_charges": "0.91 e on each face of the cell (32 μC/cm²), positive on the bottom", "opposite_charge_of_the_moved_ions_e": 1, "cations'_mean_shift_against_the_anions_along_x_y_and_the_normal_A": {"in_the_crystal": [0.205, -0.115, -0.169], "in_the_film's_middle": [0.207, -0.123, -0.182]}, "about_that_shift": "The film's is the crystal's, plus the mean change in each middle cation's offset from the centre of the 8 anions that are its nearest in the unstrained crystal. ", "that_shift_in_the_middle_along_the_crystal's_as_percent_of_it": 104}, "levels_eV": {"the_top's_vacuum_over_the_bottom's": {"r²SCAN+rVV10": -0.05, "r²SCAN": -0.05, "PBEsol": -0.03, "LDA": -0.01}, "about_the_edges": "Against the vacuum beside each face. The film's own edges are its last filled and first empty levels, wherever in the film they lie. The crystal's edges are those of the bulk, placed by the mean potential at the middle layers' cations, so they leave out surface states and confinement.", "the_film's_own_edges": {"r²SCAN+rVV10": {"top": {"ionisation_energy": 6.03, "electron_affinity": 2.04}, "bottom": {"ionisation_energy": 6.09, "electron_affinity": 2.09}, "gap": 3.99}, "one-shot HSE06": {"top": {"ionisation_energy": 6.73, "electron_affinity": 1.58}, "bottom": {"ionisation_energy": 6.79, "electron_affinity": 1.64}, "gap": 5.15}}, "the_crystal's_edges": {"r²SCAN+rVV10": {"top": {"ionisation_energy": 6.47, "electron_affinity": 2.09}, "bottom": {"ionisation_energy": 6.53, "electron_affinity": 2.14}, "gap": 4.39}, "one-shot HSE06": {"top": {"ionisation_energy": 7.21, "electron_affinity": 1.61}, "bottom": {"ionisation_energy": 7.27, "electron_affinity": 1.67}, "gap": 5.6}}, "change_in_the_crystal's_ionisation_energy_from_the_bare_film_as_the_faces'_mean": {"r²SCAN+rVV10": -0.94, "one-shot HSE06": -0.95, "methods_agree_on_the_sign": "yes"}}, "r²SCAN+rVV10_structure": {"about": "Coordinations are Hoppe's effective ones, with their weighted bond lengths. An anion's charge is Bader's, with its hydrogens'. A face's anions are those down to 1.2 Å under its outer layer of cations.", "space_group_within_0.05_A": "P1", "its_cut_leaves_two_like_faces": false, "the_crystal": {"coordination": 6.8, "bond_A": 2.148, "bader_charge_e": 2.68, "anions": ["4 O on 3 cations at 2.12 Å, -1.33 e", "4 O on 4 cations at 2.19 Å, -1.35 e"]}, "layers_of_cations_from_the_top": {"coordination": [5.8, 6.7, 6.8, 6.7, 6.0], "bond_A": [2.125, 2.147, 2.148, 2.148, 2.154], "bader_charge_e": [2.65, 2.69, 2.68, 2.68, 2.64]}, "spacings_between_them_A": [2.954, 2.968, 2.957, 2.982], "their_changes_from_the_crystal's_percent": [-0.4, 0.1, -0.3, 0.5], "each_face's_anions_and_any_foreign_ones_inside": {"top": ["1 O on 2 cations at 2.01 Å, -1.28 e", "4 O on 3 cations at 2.16 Å, -1.34 e", "2 O on 4 cations at 2.19 Å, -1.34 e", "1 OH on 2 cations at 2.22 Å, -0.71 e"], "bottom": ["1 NH2 on 2 cations at 2.33 Å, -0.61 e", "1 O on 2 cations at 2.02 Å, -1.28 e", "4 O on 3 cations at 2.19 Å, -1.33 e", "2 O on 4 cations at 2.20 Å, -1.35 e"]}, "cell_A": [[7.175, 0.0, 0.0], [3.572, 6.378, 0.0], [0.0, 0.0, 30.1]], "fractional_positions": {"H": "0.2904 0.3053 0.7677; 0.5016 0.5884 0.2363; 0.3663 0.8438 0.2323", "O": "0.2436 0.2597 0.7422; 0.7339 0.9645 0.7294; 0.3042 0.8624 0.7216; 0.7883 0.3373 0.7210; 0.1403 0.6380 0.7066; 0.6654 0.6858 0.6798; 0.1279 0.1873 0.6687; 0.5062 0.2704 0.6675; 0.9289 0.9526 0.6414; 0.3956 0.6478 0.6306; 0.9830 0.5465 0.6268; 0.4698 0.9942 0.6233; 0.7992 0.3387 0.6057; 0.3258 0.3626 0.5814; 0.7907 0.8651 0.5711; 0.1738 0.9518 0.5685; 0.5824 0.6366 0.5420; 0.0478 0.3422 0.5330; 0.6444 0.2290 0.5289; 0.1302 0.6790 0.5244; 0.4577 0.0231 0.5080; 0.9872 0.0457 0.4832; 0.4498 0.5436 0.4721; 0.8250 0.6414 0.4695; 0.2401 0.3175 0.4435; 0.7024 0.0312 0.4356; 0.3104 0.9107 0.4310; 0.7913 0.3630 0.4256; 0.1141 0.7077 0.4128; 0.6484 0.7287 0.3824; 0.1069 0.2278 0.3731; 0.4836 0.3267 0.3699; 0.8803 0.0067 0.3485; 0.3357 0.7381 0.3420; 0.9768 0.5901 0.3311; 0.4439 0.0494 0.3271; 0.7544 0.4131 0.3039; 0.3133 0.3973 0.2802; 0.0722 0.0580 0.2761; 0.7720 0.9009 0.2749", "Zr": "0.9750 0.0009 0.7047; 0.9814 0.4742 0.6971; 0.4695 0.0167 0.6966; 0.4684 0.5468 0.6952; 0.6601 0.6781 0.6042; 0.6444 0.1680 0.6030; 0.1404 0.2146 0.5989; 0.1270 0.7064 0.5948; 0.3210 0.3568 0.5063; 0.3096 0.8467 0.5028; 0.7984 0.9012 0.5006; 0.7879 0.3886 0.4968; 0.9817 0.0388 0.4083; 0.9680 0.5336 0.4043; 0.4565 0.5842 0.4022; 0.4491 0.0735 0.3986; 0.6401 0.7338 0.3092; 0.1210 0.2736 0.3061; 0.6345 0.2015 0.3058; 0.1238 0.7682 0.2962", "N": "0.4226 0.7228 0.2542"}}, "run_times": ["a crystal's r²SCAN+rVV10 relaxation in VASP, with steps from PET-MAD, 2 runs (12 atoms): 274 to 1,361 s each on 16 vCPUs (AMD EPYC).", "a search of the faces with the learned potential PET-MAD, 5 runs (60 to 64 atoms): 288 to 628 s each on 16 vCPUs (AMD EPYC, Intel Xeon).", "a film's r²SCAN+rVV10 relaxation in VASP, with steps from PET-MAD, 6 runs (60 to 64 atoms): 636 to 2,165 s each on 16 vCPUs (AMD EPYC, Intel Xeon).", "relaxations with the learned potential PET-MAD, 2 runs (60 to 64 atoms): 52 to 103 s each on 8 vCPUs (Intel Xeon).", "a film's single points in VASP, in r²SCAN+rVV10, r²SCAN, PBEsol and the LDA, with Bader's charges by critic2, 2 runs (60 to 64 atoms): 1,716 to 2,123 s each on 16 vCPUs (AMD EPYC, Intel Xeon).", "a film's one-shot HSE06 single point in VASP, after one in r²SCAN+rVV10, 2 runs (60 to 64 atoms): 1,203 to 1,466 s each on 16 vCPUs (AMD EPYC, Intel Xeon).", "a crystal's single points in VASP, in r²SCAN+rVV10, r²SCAN, PBEsol and the LDA, with Bader's charges by critic2 (12 atoms): 209 s on 8 vCPUs (Intel Xeon).", "a crystal's one-shot HSE06 single point in VASP, after one in r²SCAN+rVV10, 3 runs (12 atoms): 171 to 297 s each on 8 vCPUs (AMD EPYC).", "a crystal's single points in VASP, in r²SCAN+rVV10, r²SCAN, PBEsol and the LDA, with Bader's charges by critic2, 2 runs (12 atoms): 179 to 240 s each on 16 vCPUs (AMD EPYC).", "a molecule's r²SCAN+rVV10 relaxation in VASP, and its single points in the other functionals (4 atoms): 344 s on 16 vCPUs (Intel Xeon)."]}